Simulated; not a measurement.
{"material": "IrSi on 3C-SiC(110)", "family": "contacts to silicon carbide", "design": {"semiconductor": "3C-SiC", "face": "(110)", "contact": "IrSi"}, "name": "IrSi on 3C-SiC(110)", "semiconductor": "3C-SiC", "semiconductor_face": "(110)", "contact": "IrSi", "contact_structure": "MnP type", "contact_space_group": "Pnma", "spin": "none, so any magnetic order is left out", "terminating_element": null, "segregated_element": null, "method": "Periodic cells of alternating semiconductor and contact, each with two interfaces and its own orientation of the contact, which takes the strain. The learned potential PET-MAD chose each cell's endings and arrangement. Our DFT code then relaxed all but the semiconductor's middle in r²SCAN (PAW, 480 eV). A barrier joins r²SCAN's Fermi level to the bulk's HSE06 band edges through the electrostatic potential in that middle, with spin–orbit coupling in the valence edge. It and the interface energy are means of the cell's two interfaces. The interface energy is against the bulk semiconductor and the strained contact, whose strain energy is the learned potential's, at the chemical potentials given, which are in the middle of any range that is left free, and against the pure element for any added atoms. That with no reservoir has each cell at the potentials that favour it least, of those that the two crystals allow. A relaxation has settled once its forces are under 0.12 eV/Å and the next step promises under 0.03 eV, or once they are under 0.35 eV/Å and two steps have gained under 0.03 eV.", "check_against_measurements": {"summary": "This method failed its comparison with measurements on such contacts. Against 8 published barriers of cleanly laid or reacted contacts on bare 6H-SiC, it was 0.39 eV off (root mean square), and 0.18 eV too high on average. Seven more, on oxygen-covered 3C-SiC, were 0.71 eV too low. Over all 15, the difference between two contacts was 0.51 eV off, which is worse than the 0.41 eV of predicting none, and had the right sign in only 12 of 23 pairs that differ by 0.2 eV or more. Most compounds, and interface energies, are unchecked. The calculated gaps are 0.11 to 0.14 eV under the measured ones in Hara's thesis (Kyoto University). So these values are this method's, and aren't known to be a real contact's.", "properties": {}}, "notes": ["with one cell, the barrier is that of the arrangement found, and another search could give a different one", "every interface is clean and at 0 K; the search lets the outer 3 to 4 Å of each crystal mix, which for a reactive metal can take up most or all of the contact, as that may be only 11 Å thick", "the search is short and can miss the lowest arrangement, and the barriers have no image lowering or band bending", "the k-mesh is shifted to leave out the zone's centre, so states at a band's very edge aren't sampled; a negative barrier means that the Fermi level lies in the band, and its size is rough", "VASP supplied the band edges' small steps from the k-mesh to the true extrema, and the spin–orbit shift"], "caution": "Some of these results are doubtful; see the notes after them.", "electron_barrier_eV": 1.1, "hole_barrier_eV": 1.12, "hse06_band_gap_eV": 2.22, "interface_energy_J_per_m2": 1.65, "interface_energy_with_no_reservoir_J_per_m2": 1.7, "values_are": "means over the cells", "cells_without_a_result": 0, "barrier_standard_error_eV": 0.27, "barrier_standard_error_is": "from the 0.27 eV by which such a contact's cells usually scatter", "chemical_potentials_against_the_elements_eV": {"Si": -0.36, "C": -0.36, "Ir": -1.11}, "cells": [{"contact_face": "(101)", "contact_strains_percent": [4.1, -5.4], "area_angstrom2": 53.6, "formula": "C60Ir23Si84", "electron_barrier_eV": 1.1, "hole_barrier_eV": 1.12, "interface_energy_J_per_m2": 1.65, "rough_electron_barriers_at_the_semiconductors_upper_and_lower_faces_from_the_field_in_its_middle_eV": [1.21, 0.99], "k_mesh": [4, 4, 1], "largest_force_eV_per_angstrom": 0.053, "relaxation_settled": true, "thickest_mixed_layer_angstrom": 0.0, "contact_atoms": 47, "contact_atoms_over_3.6_angstrom_from_the_semiconductors": 32, "structure_from_the_learned_potential": {"lattice_angstrom": [[6.157, 0.0, 0.0], [0.0, 8.707, 0.0], [-2.237, 2.906, 35.99]], "species": ["Si", "Si", "Si", "Si", "Ir", "Ir", "Ir", "Ir", "Ir", "Ir", "Ir", "Si", "Si", "Si", "Si", "Si", "Si", "C", "C", "Si", "Si", "C", "C", "Si", "C", "C", "Si", "Si", "C", "C", "Si", "C", "Si", "Si", "C", "Si", "Si", "C", "C", "C", "C", "C", "C", "Si", "Si", "Si", "Si", "Si", "C", "Si", "C", "Si", "C", "Si", "C", "Si", "C", "Si", "C", "Si", "C", "Si", "C", "Si", "C", "Si", "C", "Si", "C", "Si", "C", "Si", "C", "Si", "C", "Si", "C", "Si", "C", "Si", "C", "Si", "C", "Si", "C", "Si", "C", "Si", "C", "Si", "C", "Si", "C", "Si", "C", "Si", "C", "Si", "C", "Si", "C", "Si", "C", "Si", "C", "Si", "C", "Si", "C", "Si", "C", "Si", "Si", "C", "C", "Si", "Si", "C", "C", "C", "C", "Si", "Si", "C", "C", "Si", "Si", "C", "C", "Si", "Si", "C", "C", "Si", "Si", "Si", "Si", "Si", "Si", "Ir", "Ir", "Ir", "Ir", "Ir", "Ir", "Ir", "Ir", "Si", "Si", "Si", "Si", "Si", "Si", "Si", "Si", "Ir", "Ir", "Ir", "Ir", "Ir", "Ir", "Ir", "Ir", "Si", "Si", "Si", "Si"], "cartesian_positions_angstrom": [[4.617, 1.503, -16.147], [1.533, 1.503, -16.147], [4.589, 6.347, -15.446], [1.572, 6.346, -15.451], [-0.0, 8.242, -15.47], [3.077, 8.205, -15.449], [4.59, 3.904, -15.308], [1.567, 3.903, -15.307], [4.66, 1.448, -13.763], [1.498, 1.449, -13.762], [-0.002, 5.847, -13.651], [3.08, 3.321, -13.428], [-0.002, 3.542, -13.296], [3.078, 8.53, -13.128], [-0.0, 8.466, -13.054], [1.407, 6.482, -11.653], [4.752, 6.482, -11.653], [3.079, 7.479, -11.627], [3.078, 3.298, -11.527], [4.615, 2.179, -11.486], [1.541, 2.18, -11.487], [-0.001, 3.208, -11.429], [0.0, 7.707, -11.391], [3.079, 4.405, -10.049], [1.522, 5.452, -10.044], [4.634, 5.452, -10.044], [3.079, 8.642, -10.041], [0.0, 4.361, -10.004], [1.573, 1.062, -9.985], [4.584, 1.062, -9.985], [0.0, 0.047, -9.923], [3.078, 3.294, -8.495], [4.626, 6.529, -8.484], [1.531, 6.528, -8.484], [3.078, 7.598, -8.482], [1.556, 2.185, -8.463], [4.601, 2.186, -8.463], [0.001, 3.256, -8.468], [0.0, 7.624, -8.434], [4.62, 5.441, -6.94], [1.536, 5.44, -6.94], [1.545, 1.09, -6.928], [4.612, 1.091, -6.927], [3.079, -0.005, -6.936], [3.079, 4.36, -6.938], [-0.0, 4.348, -6.93], [-0.0, 0.005, -6.91], [4.619, 6.528, -5.392], [3.078, 3.27, -5.394], [4.615, 2.179, -5.386], [3.078, 7.616, -5.394], [1.538, 6.528, -5.392], [6.157, 3.264, -5.388], [1.542, 2.179, -5.386], [6.157, 7.619, -5.382], [0.0, 0.0, -3.848], [4.618, 5.442, -3.848], [0.0, 4.354, -3.848], [4.618, 1.088, -3.848], [3.079, 0.0, -3.848], [1.539, 5.442, -3.848], [3.079, 4.354, -3.848], [1.539, 1.088, -3.848], [1.539, 2.177, -2.309], [0.0, 7.619, -2.309], [1.539, 6.531, -2.309], [0.0, 3.265, -2.309], [4.618, 2.177, -2.309], [3.079, 7.619, -2.309], [4.618, 6.531, -2.309], [3.079, 3.265, -2.309], [3.079, 4.354, -0.77], [1.539, 1.088, -0.77], [3.079, 0.0, -0.77], [1.539, 5.442, -0.77], [6.157, 4.354, -0.77], [4.618, 1.088, -0.77], [6.157, 0.0, -0.77], [4.618, 5.442, -0.77], [4.618, 6.531, 0.77], [3.079, 3.265, 0.77], [4.618, 2.177, 0.77], [3.079, 7.619, 0.77], [1.539, 6.531, 0.77], [0.0, 3.265, 0.77], [1.539, 2.177, 0.77], [0.0, 7.619, 0.77], [0.0, 0.0, 2.309], [4.618, 5.442, 2.309], [0.0, 4.354, 2.309], [4.618, 1.088, 2.309], [3.079, 0.0, 2.309], [1.539, 5.442, 2.309], [3.079, 4.354, 2.309], [1.539, 1.088, 2.309], [1.539, 2.177, 3.848], [0.0, 7.619, 3.848], [1.539, 6.531, 3.848], [0.0, 3.265, 3.848], [4.618, 2.177, 3.848], [3.079, 7.619, 3.848], [4.618, 6.531, 3.848], [3.079, 3.265, 3.848], [3.079, 4.354, 5.388], [1.538, 1.087, 5.389], [3.078, -0.002, 5.394], [1.54, 5.443, 5.391], [0.0, 4.354, 5.388], [4.616, 1.087, 5.389], [-0.001, -0.002, 5.394], [4.619, 5.443, 5.391], [1.539, 2.176, 6.932], [4.618, 2.176, 6.932], [6.154, 3.268, 6.923], [3.076, 3.268, 6.923], [4.618, 6.533, 6.938], [1.539, 6.533, 6.938], [3.081, 7.614, 6.932], [0.002, 7.614, 6.932], [1.558, 1.054, 8.457], [4.637, 1.054, 8.457], [6.148, 4.376, 8.459], [3.069, 4.377, 8.459], [4.601, 5.453, 8.483], [1.523, 5.454, 8.483], [3.09, -0.011, 8.48], [0.011, -0.011, 8.48], [0.043, 3.23, 9.892], [3.122, 3.23, 9.892], [4.648, 2.152, 9.981], [1.57, 2.152, 9.982], [3.04, 7.617, 10.011], [6.118, 7.617, 10.011], [4.596, 6.514, 10.065], [1.518, 6.514, 10.065], [0.405, 3.792, 11.645], [3.483, 3.793, 11.645], [2.793, 8.406, 11.717], [5.872, 8.406, 11.718], [5.071, 5.543, 12.206], [1.992, 5.543, 12.206], [4.263, 1.434, 12.24], [1.185, 1.434, 12.241], [3.867, 7.72, 13.876], [0.788, 7.72, 13.879], [5.528, 3.349, 14.034], [2.45, 3.349, 14.033], [3.824, 5.262, 14.18], [0.746, 5.263, 14.18], [0.835, 1.378, 14.639], [3.914, 1.377, 14.636], [5.447, 8.133, 15.684], [2.37, 8.132, 15.684], [5.459, 4.351, 16.192], [2.379, 4.352, 16.192], [5.451, 1.823, 16.429], [2.379, 1.824, 16.429], [0.842, 6.238, 16.403], [3.921, 6.238, 16.399], [5.455, 8.231, 18.146], [2.384, 8.23, 18.145], [0.835, 3.909, 18.106], [3.914, 3.92, 18.1], [0.843, 1.384, 18.369], [3.921, 1.382, 18.392], [0.842, 6.364, 18.849], [3.919, 6.373, 18.846]]}, "structure_relaxed_in_r2scan": {"lattice_angstrom": [[6.157, 0.0, 0.0], [0.0, 8.707, 0.0], [-2.262, 2.92, 35.966]], "species": ["Si", "Si", "Si", "Si", "Ir", "Ir", "Ir", "Ir", "Ir", "Ir", "Ir", "Si", "Si", "Si", "Si", "Si", "Si", "C", "C", "Si", "Si", "C", "C", "Si", "C", "C", "Si", "Si", "C", "C", "Si", "C", "Si", "Si", "C", "Si", "Si", "C", "C", "C", "C", "C", "C", "Si", "Si", "Si", "Si", "Si", "C", "Si", "C", "Si", "C", "Si", "C", "Si", "C", "Si", "C", "Si", "C", "Si", "C", "Si", "C", "Si", "C", "Si", "C", "Si", "C", "Si", "C", "Si", "C", "Si", "C", "Si", "C", "Si", "C", "Si", "C", "Si", "C", "Si", "C", "Si", "C", "Si", "C", "Si", "C", "Si", "C", "Si", "C", "Si", "C", "Si", "C", "Si", "C", "Si", "C", "Si", "C", "Si", "C", "Si", "C", "Si", "Si", "C", "C", "Si", "Si", "C", "C", "C", "C", "Si", "Si", "C", "C", "Si", "Si", "C", "C", "Si", "Si", "C", "C", "Si", "Si", "Si", "Si", "Si", "Si", "Ir", "Ir", "Ir", "Ir", "Ir", "Ir", "Ir", "Ir", "Si", "Si", "Si", "Si", "Si", "Si", "Si", "Si", "Ir", "Ir", "Ir", "Ir", "Ir", "Ir", "Ir", "Ir", "Si", "Si", "Si", "Si"], "cartesian_positions_angstrom": [[4.618, 1.486, -16.148], [1.531, 1.487, -16.148], [4.597, 6.348, -15.492], [1.56, 6.348, -15.492], [0.001, 8.243, -15.514], [3.079, 8.169, -15.492], [4.63, 3.893, -15.285], [1.524, 3.894, -15.285], [4.668, 1.398, -13.757], [1.488, 1.398, -13.757], [-0.0, 5.883, -13.682], [3.078, 3.243, -13.438], [-0.001, 3.595, -13.268], [3.078, 8.488, -13.139], [-0.0, 8.367, -13.046], [1.388, 6.494, -11.639], [4.769, 6.494, -11.64], [3.078, 7.467, -11.63], [3.078, 3.282, -11.543], [4.619, 2.16, -11.494], [1.537, 2.16, -11.494], [-0.0, 3.205, -11.444], [-0.0, 7.725, -11.344], [3.078, 4.404, -10.058], [1.52, 5.448, -10.047], [4.636, 5.448, -10.047], [3.078, 8.641, -10.037], [-0.0, 4.359, -10.003], [1.576, 1.069, -9.98], [4.58, 1.069, -9.98], [-0.0, 0.062, -9.897], [3.078, 3.3, -8.494], [4.626, 6.529, -8.487], [1.531, 6.529, -8.486], [3.078, 7.597, -8.483], [1.561, 2.19, -8.464], [4.596, 2.19, -8.464], [-0.0, 3.254, -8.472], [0.0, 7.625, -8.423], [4.622, 5.442, -6.94], [1.534, 5.442, -6.94], [1.544, 1.093, -6.928], [4.612, 1.094, -6.928], [3.078, -0.004, -6.938], [3.078, 4.364, -6.939], [-0.0, 4.346, -6.932], [-0.0, 0.004, -6.905], [4.618, 6.528, -5.393], [3.078, 3.272, -5.395], [4.615, 2.179, -5.386], [3.079, 7.618, -5.395], [1.538, 6.529, -5.393], [6.157, 3.265, -5.389], [1.542, 2.179, -5.386], [6.157, 7.62, -5.378], [0.0, 0.0, -3.848], [4.618, 5.442, -3.848], [0.0, 4.354, -3.848], [4.618, 1.088, -3.848], [3.079, 0.0, -3.848], [1.539, 5.442, -3.848], [3.079, 4.354, -3.848], [1.539, 1.088, -3.848], [1.539, 2.177, -2.309], [0.0, 7.619, -2.309], [1.539, 6.531, -2.309], [0.0, 3.265, -2.309], [4.618, 2.177, -2.309], [3.079, 7.619, -2.309], [4.618, 6.531, -2.309], [3.079, 3.265, -2.309], [3.079, 4.354, -0.77], [1.539, 1.088, -0.77], [3.079, 0.0, -0.77], [1.539, 5.442, -0.77], [6.157, 4.354, -0.77], [4.618, 1.088, -0.77], [6.157, 0.0, -0.77], [4.618, 5.442, -0.77], [4.618, 6.531, 0.77], [3.079, 3.265, 0.77], [4.618, 2.177, 0.77], [3.079, 7.619, 0.77], [1.539, 6.531, 0.77], [0.0, 3.265, 0.77], [1.539, 2.177, 0.77], [0.0, 7.619, 0.77], [0.0, 0.0, 2.309], [4.618, 5.442, 2.309], [0.0, 4.354, 2.309], [4.618, 1.088, 2.309], [3.079, 0.0, 2.309], [1.539, 5.442, 2.309], [3.079, 4.354, 2.309], [1.539, 1.088, 2.309], [1.539, 2.177, 3.848], [0.0, 7.619, 3.848], [1.539, 6.531, 3.848], [0.0, 3.265, 3.848], [4.618, 2.177, 3.848], [3.079, 7.619, 3.848], [4.618, 6.531, 3.848], [3.079, 3.265, 3.848], [3.081, 4.354, 5.387], [1.542, 1.089, 5.39], [3.081, -0.0, 5.392], [1.543, 5.443, 5.392], [0.003, 4.354, 5.387], [4.62, 1.089, 5.39], [0.003, -0.0, 5.392], [4.621, 5.443, 5.392], [1.546, 2.181, 6.931], [4.625, 2.181, 6.931], [6.161, 3.272, 6.923], [3.083, 3.272, 6.922], [4.622, 6.536, 6.937], [1.544, 6.536, 6.937], [3.086, 7.616, 6.929], [0.007, 7.616, 6.929], [1.565, 1.058, 8.456], [4.643, 1.058, 8.456], [6.154, 4.381, 8.454], [3.075, 4.381, 8.453], [4.61, 5.458, 8.484], [1.531, 5.458, 8.484], [3.098, -0.009, 8.472], [0.02, -0.009, 8.473], [0.036, 3.235, 9.892], [3.115, 3.236, 9.892], [4.644, 2.163, 9.968], [1.566, 2.162, 9.97], [3.065, 7.617, 10.009], [6.143, 7.618, 10.009], [4.62, 6.518, 10.062], [1.541, 6.517, 10.064], [0.392, 3.767, 11.653], [3.472, 3.772, 11.651], [2.825, 8.411, 11.698], [5.9, 8.407, 11.701], [5.086, 5.537, 12.228], [2.001, 5.533, 12.228], [4.298, 1.426, 12.23], [1.217, 1.421, 12.231], [3.862, 7.741, 13.873], [0.783, 7.74, 13.88], [5.494, 3.319, 14.029], [2.416, 3.317, 14.03], [3.781, 5.262, 14.132], [0.704, 5.264, 14.14], [0.816, 1.382, 14.623], [3.895, 1.38, 14.621], [5.432, 8.139, 15.669], [2.355, 8.138, 15.668], [5.43, 4.36, 16.159], [2.344, 4.361, 16.158], [5.43, 1.817, 16.435], [2.356, 1.816, 16.435], [0.816, 6.248, 16.376], [3.896, 6.249, 16.361], [5.43, 8.208, 18.147], [2.358, 8.207, 18.147], [0.81, 3.923, 18.076], [3.889, 3.942, 18.064], [0.817, 1.369, 18.326], [3.895, 1.372, 18.354], [0.816, 6.341, 18.838], [3.894, 6.349, 18.796]]}}], "notes_on_the_results": {"notes": ["the search could add or remove atoms at the chemical potentials given, as if from a reservoir, and the interface energy includes what that gained; had the two crystals been their only source, with pure elements left over, the same cells would give 1.70 J/m², or less if those elements reacted in turn", "the learned potential has this contact's own cell up to 5% from r²SCAN's, so its choice of cells, and the strain energy that the interface energy rests on, are less sure"]}, "run_times": ["structure search with the learned potential PET-MAD, 2 runs (126 to 167 atoms): 680 to 972 s each on 16 vCPUs (AMD EPYC).", "r²SCAN relaxation in our DFT code (167 atoms): 150 s on 16 vCPUs (AMD EPYC).", "r²SCAN single point in our DFT code (167 atoms): 352 s on 16 vCPUs (AMD EPYC)."]}